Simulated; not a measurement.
{"material": "amorphous Si₂Ta₂O₉ on Ge", "family": "amorphous insulators on silicon, germanium and other cubic channels", "design": {"channel": "Ge", "host": "Si", "guest": "Ta", "share": 0.5, "nitrogen": 0}, "what": "one periodic stack of amorphous Si₂Ta₂O₉ and Ge(001), with two interfaces", "formula": "Ta20Ge88O106Si20", "method": "A stack is periodic, with two abrupt interfaces on Ge(001), and has no native oxide, interlayer, hydrogen or fixed charge. The insulator has just enough extra anions to take the electrons of the faces' cut bonds. The insulator was melted and quenched between the faces by the learned potential PET-MAD, with every mass set to 25 u, under restraints that keep the channel whole, its back bonds free of anions, the anions apart and the film unpolarised. Then r²SCAN relaxed it for up to about eight steps at one k-point, with the channel's inner planes held, and lined up the two sides by the potentials at their atoms. The insulator's edges are medians over 6 cells of the glass alone, which PET-MAD quenched and r²SCAN relaxed. They are from PBE0 with 1/ε∞ of exact exchange, in one snapshot of PET-MAD's zero-point and 300 K vibrations. The channel's edges are HSE06's at r²SCAN's lattice, with the valence edge raised as spin–orbit coupling raises r²SCAN's. The code is our DFT code, but for the channel's lattice and spin–orbit shift and the glass's ε∞, which are VASP's.", "check_against_measurements": {"summary": "This method failed its check, against internal photoemission from one group on 12 channels and photoemission from seven groups on silicon. Between channels, a change in the insulator's conduction edge over the channel's valence edge was 0.68 eV off (root mean square), where 0.5 was allowed and predicting no change gives 0.70. A change of insulator was 0.69 eV off for electrons, against 0.64, and 0.87 for holes, against 0.92. Without silica, both were about twice as far off as predicting no change. Against internal photoemission, the conduction edges of insulators other than silica lay 0.5 eV too low on silicon, on average, and 0.5 eV too high on germanium. Barriers for holes were 0.7 eV too high on average, and Al₂O₃'s and HfO₂'s on silicon 0.9 to 2.3 eV too high. Nine of the alloy channels weren't compared, SiGe among them. The channel's gap, which the barrier for electrons subtracts, is unchecked, as are the density, the permittivity and the bonds.", "properties": {}}, "caveats": ["The potential feels no long-range field, and it sets where the ions near the interface end up, and so the interface's dipole. Melting eight pairs again in r²SCAN moved their mean barriers by up to 0.7 eV, and the standard errors leave that out.", "A stack has a gap if r²SCAN gives it over 0.3 eV at its one k-point. The others are averaged in, and the mean is unsound if they are the majority.", "By our own rule, a cell is partly crystallised if its cations' strongest Bragg peak is over half a perfect crystal's. Glassy ones have 0.15 to 0.4 of it, and some lie between.", "The hybrid's gaps of these glasses can miss those of real films by about 2 eV either way. Silica's is 9.9 eV against a measured 8.9 (Afanas'ev and Stesmans, 2000)."], "this_stack": {"electron_barrier_ev": 2.017, "hole_barrier_ev": 4.123, "r2scan_gap_at_one_k_point_ev": 0.979}, "mean_of_all_stacks": {"electron_barrier_ev": 1.93, "hole_barrier_ev": 4.209, "percent_with_a_gap": 100.0}, "partly_crystallised": false, "strongest_bragg_peak_of_the_cations": 0.33, "mean_atom_of_the_channel_faces": {"bonds_to_insulator_anions": 2.062, "bonds_to_insulator_cations": 0.0, "bonds_along_the_face": 0.0, "share_with_under_four_bonds": 0.0}, "largest_force_left_ev_angstrom": 0.087, "quench_ps": 13.8, "structure_from_learned_potential": {"lattice_angstrom": [[11.361, 0.0, 0.0], [0.0, 11.361, 0.0], [0.0, 0.0, 33.43]], "sites_fractional": [["Ge", 0.0181, 0.0089, 0.4159], ["Ge", 0.2211, 0.2235, 0.4279], ["Ge", 0.9805, 0.493, 0.4233], ["Ge", 0.2666, 0.7853, 0.4235], ["Ge", 0.4861, 0.9835, 0.4196], ["Ge", 0.7806, 0.2765, 0.4212], ["Ge", 0.5462, 0.5185, 0.4319], ["Ge", 0.719, 0.7617, 0.4266], ["Ge", 0.127, 0.3788, 0.3848], ["Ge", 0.3739, 0.1337, 0.384], ["Ge", 0.1362, 0.8806, 0.3752], ["Ge", 0.382, 0.621, 0.3888], ["Ge", 0.633, 0.3825, 0.3813], ["Ge", 0.8739, 0.125, 0.3804], ["Ge", 0.6181, 0.8762, 0.3761], ["Ge", 0.8686, 0.6407, 0.3858], ["Ge", 0.003, 0.2527, 0.3406], ["Ge", 0.2597, 0.0097, 0.3375], ["Ge", 0.0003, 0.7518, 0.3404], ["Ge", 0.2542, 0.5045, 0.3429], ["Ge", 0.5019, 0.2551, 0.3415], ["Ge", 0.7493, 0.0014, 0.3389], ["Ge", 0.4921, 0.7433, 0.3396], ["Ge", 0.7547, 0.5098, 0.34], ["Ge", 0.125, 0.125, 0.2974], ["Ge", 0.375, 0.375, 0.2974], ["Ge", 0.125, 0.625, 0.2974], ["Ge", 0.375, 0.875, 0.2974], ["Ge", 0.625, 0.125, 0.2974], ["Ge", 0.875, 0.375, 0.2974], ["Ge", 0.625, 0.625, 0.2974], ["Ge", 0.875, 0.875, 0.2974], ["Ge", 0.0, 0.0, 0.2549], ["Ge", 0.25, 0.25, 0.2549], ["Ge", 0.0, 0.5, 0.2549], ["Ge", 0.25, 0.75, 0.2549], ["Ge", 0.5, 0.0, 0.2549], ["Ge", 0.75, 0.25, 0.2549], ["Ge", 0.5, 0.5, 0.2549], ["Ge", 0.75, 0.75, 0.2549], ["Ge", 0.125, 0.375, 0.2124], ["Ge", 0.375, 0.125, 0.2124], ["Ge", 0.125, 0.875, 0.2124], ["Ge", 0.375, 0.625, 0.2124], ["Ge", 0.625, 0.375, 0.2124], ["Ge", 0.875, 0.125, 0.2124], ["Ge", 0.625, 0.875, 0.2124], ["Ge", 0.875, 0.625, 0.2124], ["Ge", 0.0, 0.25, 0.1699], ["Ge", 0.25, 0.0, 0.1699], ["Ge", 0.0, 0.75, 0.1699], ["Ge", 0.25, 0.5, 0.1699], ["Ge", 0.5, 0.25, 0.1699], ["Ge", 0.75, 0.0, 0.1699], ["Ge", 0.5, 0.75, 0.1699], ["Ge", 0.75, 0.5, 0.1699], ["Ge", 0.125, 0.125, 0.1274], ["Ge", 0.375, 0.375, 0.1274], ["Ge", 0.125, 0.625, 0.1274], ["Ge", 0.375, 0.875, 0.1274], ["Ge", 0.625, 0.125, 0.1274], ["Ge", 0.875, 0.375, 0.1274], ["Ge", 0.625, 0.625, 0.1274], ["Ge", 0.875, 0.875, 0.1274], ["Ge", 0.0074, 0.9978, 0.0842], ["Ge", 0.2527, 0.2479, 0.0812], ["Ge", 0.9989, 0.4974, 0.0829], ["Ge", 0.2558, 0.7431, 0.0878], ["Ge", 0.495, 0.0102, 0.0869], ["Ge", 0.7521, 0.2524, 0.0831], ["Ge", 0.5087, 0.4862, 0.086], ["Ge", 0.7561, 0.7482, 0.0857], ["Ge", 0.1263, 0.3729, 0.0391], ["Ge", 0.383, 0.1224, 0.0369], ["Ge", 0.1433, 0.871, 0.0456], ["Ge", 0.3757, 0.6101, 0.0483], ["Ge", 0.6094, 0.3547, 0.0383], ["Ge", 0.8852, 0.1256, 0.0422], ["Ge", 0.6258, 0.8858, 0.0513], ["Ge", 0.8718, 0.6221, 0.04], ["Ge", 0.0045, 0.2477, 0.995], ["Ge", 0.3067, 0.9418, 0.0017], ["Ge", 0.0289, 0.7364, 0.0059], ["Ge", 0.2327, 0.5251, 0.0003], ["Ge", 0.4515, 0.2329, 0.975], ["Ge", 0.7562, 0.9915, 0.0054], ["Ge", 0.5105, 0.7423, 0.0173], ["Ge", 0.7031, 0.5255, 0.0025], ["O", 0.1636, 0.2597, 0.6481], ["O", 0.7601, 0.4475, 0.8135], ["O", 0.9462, 0.1694, 0.6302], ["O", 0.6772, 0.0238, 0.5294], ["O", 0.2936, 0.5794, 0.7815], ["Si", 0.0436, 0.624, 0.5088], ["O", 0.5957, 0.405, 0.647], ["Ta", 0.1649, 0.8967, 0.6178], ["O", 0.4562, 0.5928, 0.6991], ["O", 0.075, 0.3298, 0.5112], ["Ta", 0.6539, 0.3665, 0.7895], ["O", 0.1857, 0.7964, 0.4686], ["Ta", 0.5963, 0.5113, 0.6902], ["O", 0.8846, 0.3799, 0.4422], ["O", 0.5417, 0.6834, 0.8549], ["O", 0.5663, 0.3117, 0.5271], ["O", 0.1318, 0.6339, 0.9868], ["Si", 0.5398, 0.7193, 0.5425], ["O", 0.6147, 0.6537, 0.9905], ["O", 0.0813, 0.1677, 0.9585], ["O", 0.513, 0.7949, 0.6512], ["O", 0.1694, 0.3095, 0.89], ["O", 0.545, 0.9568, 0.8149], ["O", 0.9275, 0.9036, 0.8956], ["Ta", 0.659, 0.0677, 0.829], ["Ta", 0.5325, 0.7354, 0.9057], ["Si", 0.156, 0.5478, 0.7885], ["Si", 0.6862, 0.1405, 0.9273], ["Ta", 0.0863, 0.6576, 0.6543], ["Si", 0.7991, 0.2073, 0.7153], ["O", 0.7882, 0.0231, 0.8016], ["O", 0.8616, 0.8143, 0.7085], ["O", 0.2958, 0.1578, 0.701], ["O", 0.0302, 0.8055, 0.6327], ["O", 0.2178, 0.7815, 0.6609], ["O", 0.9797, 0.9142, 0.4558], ["O", 0.2635, 0.2213, 0.4785], ["Ta", 0.1459, 0.1615, 0.517], ["Si", 0.1804, 0.4761, 0.7072], ["O", 0.8233, 0.0717, 0.7212], ["O", 0.2171, 0.6101, 0.6954], ["O", 0.6797, 0.07, 0.8847], ["O", 0.1807, 0.8628, 0.8931], ["O", 0.8707, 0.7908, 0.7902], ["O", 0.0648, 0.0083, 0.5941], ["O", 0.9182, 0.3503, 0.968], ["O", 0.1501, 0.463, 0.828], ["O", 0.2611, 0.9777, 0.9529], ["O", 0.0852, 0.5551, 0.9015], ["O", 0.285, 0.983, 0.6465], ["Si", 0.9781, 0.7421, 0.816], ["Ta", 0.0061, 0.3122, 0.6509], ["O", 0.047, 0.8569, 0.8339], ["Si", 0.8152, 0.7209, 0.6776], ["Ta", 0.9523, 0.3717, 0.5442], ["Si", 0.6851, 0.3241, 0.4982], ["O", 0.5564, 0.1569, 0.946], ["O", 0.7489, 0.7863, 0.6409], ["O", 0.0392, 0.5781, 0.4629], ["O", 0.1207, 0.9896, 0.5113], ["Si", 0.9456, 0.5752, 0.8915], ["O", 0.6802, 0.7982, 0.9167], ["Si", 0.4152, 0.4672, 0.9333], ["Ta", 0.8532, 0.8154, 0.9353], ["O", 0.2377, 0.1682, 0.5577], ["Si", 0.0606, 0.9265, 0.8756], ["O", 0.754, 0.2711, 0.7552], ["O", 0.5585, 0.0173, 0.4647], ["O", 0.9086, 0.2877, 0.6959], ["O", 0.5682, 0.8279, 0.5142], ["O", 0.4681, 0.7326, 0.7823], ["Ta", 0.192, 0.1649, 0.9148], ["Ta", 0.5738, 0.2286, 0.6435], ["O", 0.4067, 0.2707, 0.6428], ["O", 0.9559, 0.5357, 0.534], ["O", 0.0159, 0.9581, 0.7526], ["O", 0.1374, 0.594, 0.6074], ["O", 0.7155, 0.622, 0.6923], ["O", 0.3096, 0.0623, 0.8874], ["Ta", 0.8672, 0.9271, 0.7523], ["O", 0.4174, 0.834, 0.986], ["Ta", 0.4841, 0.4565, 0.5185], ["Si", 0.9541, 0.0947, 0.5895], ["O", 0.3795, 0.4122, 0.8909], ["O", 0.3618, 0.6361, 0.6227], ["Ta", 0.2155, 0.4736, 0.8795], ["O", 0.0817, 0.0661, 0.8829], ["Si", 0.0773, 0.87, 0.4888], ["O", 0.6045, 0.4272, 0.7349], ["O", 0.399, 0.7138, 0.544], ["O", 0.8297, 0.0296, 0.5851], ["Ta", 0.386, 0.0212, 0.6921], ["Ta", 0.5076, 0.8864, 0.7627], ["Si", 0.6908, 0.0417, 0.5772], ["O", 0.0981, 0.1265, 0.4394], ["O", 0.9651, 0.3849, 0.6014], ["O", 0.3632, 0.4822, 0.555], ["O", 0.8785, 0.6555, 0.9253], ["O", 0.5781, 0.5869, 0.5283], ["O", 0.0738, 0.6622, 0.791], ["O", 0.982, 0.1813, 0.5516], ["O", 0.6487, 0.8794, 0.742], ["O", 0.4828, 0.5937, 0.9294], ["Ta", 0.3753, 0.7159, 0.6715], ["Ta", 0.4272, 0.6038, 0.8156], ["O", 0.122, 0.465, 0.7506], ["O", 0.0113, 0.7637, 0.514], ["O", 0.0037, 0.8169, 0.9618], ["O", 0.8833, 0.4467, 0.8955], ["O", 0.3137, 0.6023, 0.8588], ["O", 0.3167, 0.2207, 0.9493], ["Si", 0.2902, 0.2689, 0.6708], ["O", 0.3907, 0.8518, 0.7119], ["O", 0.6429, 0.4411, 0.4741], ["O", 0.755, 0.263, 0.9195], ["O", 0.443, 0.0366, 0.746], ["O", 0.3772, 0.8869, 0.4374], ["O", 0.9333, 0.6507, 0.8511], ["O", 0.4244, 0.4817, 0.4672], ["O", 0.9228, 0.6337, 0.6648], ["O", 0.607, 0.7246, 0.5845], ["O", 0.1736, 0.604, 0.5273], ["O", 0.6958, 0.2219, 0.6801], ["Si", 0.2972, 0.9334, 0.9074], ["O", 0.4838, 0.3854, 0.9651], ["O", 0.5131, 0.4692, 0.8062], ["O", 0.2806, 0.4964, 0.9495], ["O", 0.7298, 0.4754, 0.953], ["O", 0.2869, 0.3871, 0.698], ["O", 0.6135, 0.6564, 0.4439], ["O", 0.7179, 0.2212, 0.4667], ["Si", 0.8219, 0.3825, 0.9338], ["Si", 0.6388, 0.9345, 0.4933], ["O", 0.6199, 0.945, 0.6026], ["O", 0.415, 0.8526, 0.903], ["O", 0.224, 0.8027, 0.5786], ["O", 0.7966, 0.3415, 0.5285], ["O", 0.5158, 0.0803, 0.6652], ["O", 0.7583, 0.0492, 0.9554], ["O", 0.074, 0.4625, 0.674], ["Si", 0.6236, 0.8143, 0.6212], ["O", 0.6372, 0.1676, 0.5957], ["Ta", 0.2774, 0.6316, 0.5705], ["O", 0.6136, 0.2218, 0.8188], ["O", 0.7396, 0.866, 0.4668], ["O", 0.7987, 0.849, 0.9884]]}, "structure_after_r2scan": {"lattice_angstrom": [[11.361, 0.0, 0.0], [0.0, 11.361, 0.0], [0.0, 0.0, 33.43]], "sites_fractional": [["Ge", 0.0112, 0.0076, 0.4171], ["Ge", 0.2181, 0.2175, 0.4278], ["Ge", 0.9747, 0.485, 0.4227], ["Ge", 0.2584, 0.7878, 0.4212], ["Ge", 0.4811, 0.9777, 0.4192], ["Ge", 0.7742, 0.2736, 0.4225], ["Ge", 0.5162, 0.5311, 0.421], ["Ge", 0.7125, 0.7512, 0.4241], ["Ge", 0.1228, 0.3732, 0.3856], ["Ge", 0.3713, 0.1301, 0.3844], ["Ge", 0.1283, 0.8842, 0.3748], ["Ge", 0.3631, 0.6299, 0.3837], ["Ge", 0.6276, 0.3825, 0.3834], ["Ge", 0.8677, 0.1235, 0.3816], ["Ge", 0.6159, 0.875, 0.3759], ["Ge", 0.8661, 0.6342, 0.3858], ["Ge", 0.9999, 0.2482, 0.3405], ["Ge", 0.2577, 0.0077, 0.3371], ["Ge", 0.9972, 0.7488, 0.34], ["Ge", 0.2472, 0.4971, 0.3411], ["Ge", 0.5011, 0.2537, 0.3414], ["Ge", 0.748, 0.9998, 0.3383], ["Ge", 0.4912, 0.7443, 0.3381], ["Ge", 0.7511, 0.5053, 0.3399], ["Ge", 0.125, 0.125, 0.2974], ["Ge", 0.375, 0.375, 0.2974], ["Ge", 0.125, 0.625, 0.2974], ["Ge", 0.375, 0.875, 0.2974], ["Ge", 0.625, 0.125, 0.2974], ["Ge", 0.875, 0.375, 0.2974], ["Ge", 0.625, 0.625, 0.2974], ["Ge", 0.875, 0.875, 0.2974], ["Ge", 0.0, 0.0, 0.2549], ["Ge", 0.25, 0.25, 0.2549], ["Ge", 0.0, 0.5, 0.2549], ["Ge", 0.25, 0.75, 0.2549], ["Ge", 0.5, 0.0, 0.2549], ["Ge", 0.75, 0.25, 0.2549], ["Ge", 0.5, 0.5, 0.2549], ["Ge", 0.75, 0.75, 0.2549], ["Ge", 0.125, 0.375, 0.2124], ["Ge", 0.375, 0.125, 0.2124], ["Ge", 0.125, 0.875, 0.2124], ["Ge", 0.375, 0.625, 0.2124], ["Ge", 0.625, 0.375, 0.2124], ["Ge", 0.875, 0.125, 0.2124], ["Ge", 0.625, 0.875, 0.2124], ["Ge", 0.875, 0.625, 0.2124], ["Ge", 0.0, 0.25, 0.1699], ["Ge", 0.25, 0.0, 0.1699], ["Ge", 0.0, 0.75, 0.1699], ["Ge", 0.25, 0.5, 0.1699], ["Ge", 0.5, 0.25, 0.1699], ["Ge", 0.75, 0.0, 0.1699], ["Ge", 0.5, 0.75, 0.1699], ["Ge", 0.75, 0.5, 0.1699], ["Ge", 0.125, 0.125, 0.1274], ["Ge", 0.375, 0.375, 0.1274], ["Ge", 0.125, 0.625, 0.1274], ["Ge", 0.375, 0.875, 0.1274], ["Ge", 0.625, 0.125, 0.1274], ["Ge", 0.875, 0.375, 0.1274], ["Ge", 0.625, 0.625, 0.1274], ["Ge", 0.875, 0.875, 0.1274], ["Ge", 0.0082, 0.9961, 0.0855], ["Ge", 0.2501, 0.2475, 0.0812], ["Ge", 0.9964, 0.4963, 0.0824], ["Ge", 0.2556, 0.7413, 0.0881], ["Ge", 0.4969, 0.0076, 0.087], ["Ge", 0.7518, 0.2523, 0.0831], ["Ge", 0.5085, 0.4844, 0.0859], ["Ge", 0.7571, 0.7468, 0.086], ["Ge", 0.1174, 0.3653, 0.0371], ["Ge", 0.3784, 0.1167, 0.0373], ["Ge", 0.1359, 0.8646, 0.0463], ["Ge", 0.3712, 0.6042, 0.0479], ["Ge", 0.603, 0.3481, 0.0381], ["Ge", 0.8823, 0.1171, 0.0432], ["Ge", 0.6243, 0.8795, 0.0513], ["Ge", 0.8636, 0.6172, 0.0387], ["Ge", 0.9905, 0.2355, 0.9935], ["Ge", 0.2958, 0.9366, 0.0036], ["Ge", 0.0232, 0.7294, 0.0072], ["Ge", 0.2243, 0.5194, 0.0004], ["Ge", 0.4334, 0.2118, 0.9731], ["Ge", 0.749, 0.9891, 0.0058], ["Ge", 0.5042, 0.7394, 0.0179], ["Ge", 0.6906, 0.5224, 0.0016], ["O", 0.1631, 0.2276, 0.6488], ["O", 0.756, 0.4183, 0.814], ["O", 0.9437, 0.1437, 0.629], ["O", 0.6804, 0.011, 0.5274], ["O", 0.2886, 0.5482, 0.7793], ["Si", 0.0407, 0.6095, 0.5086], ["O", 0.5939, 0.3815, 0.6466], ["Ta", 0.1684, 0.8731, 0.6161], ["O", 0.4568, 0.5712, 0.6966], ["O", 0.0754, 0.3141, 0.5113], ["Ta", 0.6504, 0.3394, 0.7892], ["O", 0.1817, 0.7838, 0.4671], ["Ta", 0.5968, 0.4879, 0.6894], ["O", 0.8844, 0.3704, 0.4428], ["O", 0.5271, 0.66, 0.8543], ["O", 0.5639, 0.2882, 0.5272], ["O", 0.1256, 0.6296, 0.9862], ["Si", 0.5392, 0.7044, 0.5403], ["O", 0.6043, 0.6535, 0.9877], ["O", 0.0595, 0.1514, 0.9556], ["O", 0.5136, 0.7808, 0.6507], ["O", 0.1598, 0.2807, 0.887], ["O", 0.5418, 0.9334, 0.8164], ["O", 0.924, 0.876, 0.8923], ["Ta", 0.658, 0.0415, 0.8319], ["Ta", 0.5278, 0.7102, 0.9055], ["Si", 0.151, 0.5174, 0.787], ["Si", 0.6633, 0.1376, 0.927], ["Ta", 0.089, 0.6314, 0.6513], ["Si", 0.7967, 0.1811, 0.7147], ["O", 0.7834, 0.9944, 0.8031], ["O", 0.8582, 0.7895, 0.7075], ["O", 0.3008, 0.1273, 0.7007], ["O", 0.0339, 0.7786, 0.6295], ["O", 0.216, 0.7571, 0.6605], ["O", 0.977, 0.9041, 0.4552], ["O", 0.2662, 0.212, 0.478], ["Ta", 0.148, 0.1472, 0.5156], ["Si", 0.1788, 0.4499, 0.7053], ["O", 0.8136, 0.044, 0.7212], ["O", 0.2191, 0.5825, 0.693], ["O", 0.6803, 0.0494, 0.8883], ["O", 0.1764, 0.8374, 0.8931], ["O", 0.8666, 0.7623, 0.7899], ["O", 0.0683, 0.9866, 0.5934], ["O", 0.8915, 0.3301, 0.968], ["O", 0.1443, 0.431, 0.8259], ["O", 0.2439, 0.9561, 0.9539], ["O", 0.08, 0.5253, 0.9006], ["O", 0.295, 0.9535, 0.6449], ["Si", 0.9751, 0.7139, 0.8154], ["Ta", 0.0064, 0.283, 0.6507], ["O", 0.048, 0.828, 0.832], ["Si", 0.8158, 0.6966, 0.6754], ["Ta", 0.9535, 0.3541, 0.5447], ["Si", 0.6874, 0.2986, 0.5011], ["O", 0.5243, 0.1433, 0.9371], ["O", 0.7484, 0.7632, 0.6391], ["O", 0.0345, 0.5669, 0.4627], ["O", 0.1198, 0.9751, 0.5105], ["Si", 0.9409, 0.552, 0.8922], ["O", 0.6809, 0.7645, 0.9111], ["Si", 0.4028, 0.447, 0.9341], ["Ta", 0.8494, 0.7927, 0.9325], ["O", 0.2386, 0.1523, 0.5566], ["Si", 0.0583, 0.899, 0.8736], ["O", 0.7513, 0.2463, 0.7543], ["O", 0.5543, 0.0061, 0.4648], ["O", 0.9108, 0.2566, 0.6962], ["O", 0.5693, 0.8173, 0.5146], ["O", 0.4565, 0.7103, 0.7823], ["Ta", 0.178, 0.1397, 0.9144], ["Ta", 0.5763, 0.2052, 0.6416], ["O", 0.4072, 0.2444, 0.643], ["O", 0.9557, 0.5189, 0.5343], ["O", 0.006, 0.9344, 0.754], ["O", 0.1458, 0.5677, 0.6053], ["O", 0.717, 0.5975, 0.6903], ["O", 0.3023, 0.0387, 0.8895], ["Ta", 0.8586, 0.8995, 0.7526], ["O", 0.4084, 0.8331, 0.9888], ["Ta", 0.4977, 0.4395, 0.5113], ["Si", 0.957, 0.0715, 0.5876], ["O", 0.3677, 0.3857, 0.8926], ["O", 0.3659, 0.6202, 0.6205], ["Ta", 0.2076, 0.4435, 0.8778], ["O", 0.0752, 0.0387, 0.8805], ["Si", 0.0738, 0.8568, 0.4879], ["O", 0.6039, 0.4064, 0.7349], ["O", 0.398, 0.702, 0.5416], ["O", 0.8345, 0.0033, 0.5824], ["Ta", 0.3946, 0.9939, 0.6903], ["Ta", 0.5075, 0.8624, 0.7641], ["Si", 0.6958, 0.0204, 0.5752], ["O", 0.0955, 0.1212, 0.4415], ["O", 0.9689, 0.361, 0.6018], ["O", 0.3741, 0.4701, 0.5501], ["O", 0.886, 0.6316, 0.9283], ["O", 0.5792, 0.5775, 0.5232], ["O", 0.0685, 0.6316, 0.7907], ["O", 0.985, 0.1616, 0.551], ["O", 0.6505, 0.8458, 0.7454], ["O", 0.4756, 0.5691, 0.9287], ["Ta", 0.3761, 0.6948, 0.6697], ["Ta", 0.4204, 0.5771, 0.8141], ["O", 0.1154, 0.4403, 0.7479], ["O", 0.0095, 0.7498, 0.5135], ["O", 0.9893, 0.8103, 0.9638], ["O", 0.8712, 0.4281, 0.8952], ["O", 0.3053, 0.5715, 0.8563], ["O", 0.2926, 0.2027, 0.9512], ["Si", 0.2908, 0.2392, 0.6709], ["O", 0.3921, 0.8275, 0.712], ["O", 0.6508, 0.4177, 0.478], ["O", 0.722, 0.2632, 0.9158], ["O", 0.4574, 0.0128, 0.7436], ["O", 0.3774, 0.8751, 0.437], ["O", 0.9284, 0.6291, 0.852], ["O", 0.4283, 0.4677, 0.4616], ["O", 0.9244, 0.611, 0.6625], ["O", 0.6009, 0.7025, 0.5836], ["O", 0.1728, 0.5891, 0.5256], ["O", 0.6969, 0.1997, 0.6788], ["Si", 0.2903, 0.9098, 0.9096], ["O", 0.467, 0.3649, 0.9667], ["O", 0.5096, 0.4432, 0.8059], ["O", 0.2704, 0.4835, 0.9499], ["O", 0.716, 0.4712, 0.952], ["O", 0.2839, 0.3573, 0.6982], ["O", 0.6049, 0.6472, 0.4407], ["O", 0.7244, 0.2026, 0.4674], ["Si", 0.801, 0.3712, 0.933], ["Si", 0.6371, 0.9222, 0.4919], ["O", 0.6239, 0.9231, 0.6], ["O", 0.409, 0.8284, 0.9064], ["O", 0.2256, 0.781, 0.5772], ["O", 0.7978, 0.3151, 0.5321], ["O", 0.5228, 0.0558, 0.6629], ["O", 0.7308, 0.0905, 0.9661], ["O", 0.0744, 0.4361, 0.6717], ["Si", 0.6231, 0.7935, 0.6195], ["O", 0.6456, 0.146, 0.5945], ["Ta", 0.2845, 0.6072, 0.5666], ["O", 0.6128, 0.1934, 0.8186], ["O", 0.7352, 0.8528, 0.4649], ["O", 0.7736, 0.8605, 0.9773]]}, "definitions": "The barrier for holes is the channel's valence edge less the insulator's, and that for electrons is the insulator's conduction edge less the channel's. By our own rule, the glass's valence edge passes over one filled level for every 20 anions, which in oxides usually puts it 0.2 to 0.7 eV under the highest, and with nitrogen can put it further. Its conduction edge passes over up to as many empty levels that are spread over fewer than ten atoms.", "run_times": ["r²SCAN and HSE06 on the channel's crystal in our DFT code (8 atoms): 44 s on 16 vCPUs (Intel Xeon).", "melt, quench and vibrations of the glass with PET-MAD, 6 runs (104 atoms): 1,718 to 2,191 s each on 4 vCPUs (AMD EPYC).", "r²SCAN relaxation of the glass in our DFT code, 6 runs (104 atoms): 182 to 539 s each on 16 vCPUs (AMD EPYC, Intel Xeon).", "levels of the glass in our DFT code, once with HSE06 and twice with dielectric-dependent PBE0, 6 runs (104 atoms): 229 to 577 s each on 16 vCPUs (AMD EPYC, Intel Xeon).", "melt and quench of the insulator on the channel with PET-MAD, 10 runs (234 atoms): 741 to 1,506 s each on 16 vCPUs (AMD EPYC, Intel Xeon).", "r²SCAN relaxation of the stack in our DFT code, 10 runs (234 atoms): 200 to 891 s each on 16 vCPUs (AMD EPYC, Intel Xeon)."]}